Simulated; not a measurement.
{"series": "Ions by the loss of NH2 from Zr(NH2)2X, in the gas", "what_changes": "the ligand X", "about": "These values are gathered from the members' own records, and the series may have further members that aren't given here. A pair of members is compared in the methods that have both. The methods disagree on it if two put it in opposite orders, each by more than any stated margin, and it's otherwise too close to tell if one is within that margin. Signs are counted likewise. A percentage is null where the mean size is within the margin. Agreement between methods doesn't show that they're right.", "quantities": [{"quantity": "the threshold at 0 K of dissociative attachment, with the electron on what is lost, in eV", "methods_and_checks": ["A threshold is the least energy that an electron has to bring for the parts at rest, with no barrier or resonance calculated, and a negative one means that the step gives out energy. Single points in PySCF, in a triple-zeta basis with diffuse functions (quadruple zeta for CCSD(T)), on ωB97X-D3(BJ) structures, with a shared spin–orbit shift and, unless the value is vertical, zero-point energy. A member may never have been made. Each ion has the lowest form that any start reached. Other isomers weren't searched for, and may lie lower. Thresholds of attachment aren't checked against measurements."], "members": [{"member": "e⁻ + ZrCp(NH2)2 → ZrCp(NH2) + NH2⁻ (X = Cp)", "ωB97M-V": 3.73, "PBE0-D3(BJ)": 3.66, "r²SCAN-D4": 3.61, "B2GP-PLYP-D3(BJ)": 3.72, "CCSD(T)": 3.67}, {"member": "e⁻ + ZrCl(NH2)2 → ZrCl(NH2) + NH2⁻ (X = Cl)", "note": "The singlet of ZrCl(NH2) lies too close to its triplet to be sure of its spin.", "ωB97M-V": 3.92, "PBE0-D3(BJ)": 3.92, "r²SCAN-D4": 3.88, "B2GP-PLYP-D3(BJ)": 3.94, "CCSD(T)": 3.91}, {"member": "e⁻ + Zr(NH2)3 → Zr(NH2)2 + NH2⁻ (X = NH2, amido)", "note": "The methods disagree on the spin of Zr(NH2)2: the triplet is lower in PBE0-D3(BJ) and r²SCAN-D4, by up to 0.05 eV. The relaxed Zr(NH2)2 is taken as the singlet in every method. In ωB97M-V, Zr(NH2)2 is a mixture of spins (⟨S²⟩ is 0.58, against 0.00 for a pure singlet), and no energy is corrected for that.", "ωB97M-V": 3.81, "PBE0-D3(BJ)": 3.9, "r²SCAN-D4": 3.87, "B2GP-PLYP-D3(BJ)": 3.91, "CCSD(T)": 3.8}, {"member": "e⁻ + Zr(NH2)2(NMe2) → Zr(NH2)(NMe2) + NH2⁻ (X = NMe2, dimethylamido)", "note": "The methods disagree on the spin of Zr(NH2)(NMe2): the triplet is lower in PBE0-D3(BJ) and r²SCAN-D4, by up to 0.04 eV. The relaxed Zr(NH2)(NMe2) is taken as the singlet in every method. In ωB97M-V, Zr(NH2)(NMe2) is a mixture of spins (⟨S²⟩ is 0.56, against 0.00 for a pure singlet), and no energy is corrected for that.", "ωB97M-V": 3.82, "PBE0-D3(BJ)": 3.9, "r²SCAN-D4": 3.85, "B2GP-PLYP-D3(BJ)": 3.91, "CCSD(T)": 3.79}], "agreement": {"margin": 0.05, "all methods": {"on_each_member's_sign": {"agree": 4, "disagree": 0}, "on_each_pair's_order": {"agree": 3, "disagree": 0, "too_close_to_tell": 3}}, "PBE0-D3(BJ) against ωB97M-V": {"on_each_member's_sign": {"agree": 4, "disagree": 0}, "on_each_pair's_order": {"agree": 3, "disagree": 0, "too_close_to_tell": 3}, "mean_difference": 0.025, "mean_absolute_difference_as_percent_of_the_mean_size": 1.6, "mean_absolute_difference_in_changes_between_members_as_percent_of_their_mean_size": 96.6}, "r²SCAN-D4 against ωB97M-V": {"on_each_member's_sign": {"agree": 4, "disagree": 0}, "on_each_pair's_order": {"agree": 3, "disagree": 0, "too_close_to_tell": 3}, "mean_difference": -0.0175, "mean_absolute_difference_as_percent_of_the_mean_size": 1.6, "mean_absolute_difference_in_changes_between_members_as_percent_of_their_mean_size": 105.2}, "B2GP-PLYP-D3(BJ) against ωB97M-V": {"on_each_member's_sign": {"agree": 4, "disagree": 0}, "on_each_pair's_order": {"agree": 3, "disagree": 0, "too_close_to_tell": 3}, "mean_difference": 0.05, "mean_absolute_difference_as_percent_of_the_mean_size": 1.4, "mean_absolute_difference_in_changes_between_members_as_percent_of_their_mean_size": 69.0}, "CCSD(T) against ωB97M-V": {"on_each_member's_sign": {"agree": 4, "disagree": 0}, "on_each_pair's_order": {"agree": 5, "disagree": 0, "too_close_to_tell": 1}, "mean_difference": -0.0275, "mean_absolute_difference_as_percent_of_the_mean_size": 0.7, "mean_absolute_difference_in_changes_between_members_as_percent_of_their_mean_size": 29.3}}}, {"quantity": "the threshold at 0 K of dissociative ionisation, in eV", "methods_and_checks": ["A threshold is the least energy that an electron has to bring for the parts at rest, with no barrier or resonance calculated, and a negative one means that the step gives out energy. Single points in PySCF, in a triple-zeta basis with diffuse functions (quadruple zeta for CCSD(T)), on ωB97X-D3(BJ) structures, with a shared spin–orbit shift and, unless the value is vertical, zero-point energy. A member may never have been made. Each ion has the lowest form that any start reached. Other isomers weren't searched for, and may lie lower. The check that follows covers only the members that are marked as within it. On 16 measured thresholds of dissociative ionisation (of halomethanes, three hydrides and three carbonyls), ωB97M-V is off by a mean of 0.25 eV (2.1%), which passes the limit of 3% that was set beforehand, as do its trends."], "members": [{"member": "e⁻ + ZrCp(NH2)2 → ZrCp(NH2)⁺ + NH2 + 2 e⁻ (X = Cp)", "ωB97M-V": 10.01, "PBE0-D3(BJ)": 9.91, "r²SCAN-D4": 9.96, "B2GP-PLYP-D3(BJ)": 10.09, "CCSD(T)": 10.19}, {"member": "e⁻ + ZrCl(NH2)2 → ZrCl(NH2)⁺ + NH2 + 2 e⁻ (X = Cl)", "ωB97M-V": 11.09, "PBE0-D3(BJ)": 11.0, "r²SCAN-D4": 10.94, "B2GP-PLYP-D3(BJ)": 11.13, "CCSD(T)": 11.2}, {"member": "e⁻ + Zr(NH2)3 → Zr(NH2)2⁺ + NH2 + 2 e⁻ (X = NH2, amido)", "ωB97M-V": 10.46, "PBE0-D3(BJ)": 10.37, "r²SCAN-D4": 10.32, "B2GP-PLYP-D3(BJ)": 10.47, "CCSD(T)": 10.57}, {"member": "e⁻ + Zr(NH2)2(NMe2) → Zr(NH2)(NMe2)⁺ + NH2 + 2 e⁻ (X = NMe2, dimethylamido)", "ωB97M-V": 10.15, "PBE0-D3(BJ)": 10.04, "r²SCAN-D4": 9.98, "B2GP-PLYP-D3(BJ)": 10.12, "CCSD(T)": 10.21}], "agreement": {"margin": 0.05, "all methods": {"on_each_member's_sign": {"agree": 4, "disagree": 0}, "on_each_pair's_order": {"agree": 5, "disagree": 0, "too_close_to_tell": 1}}, "PBE0-D3(BJ) against ωB97M-V": {"on_each_member's_sign": {"agree": 4, "disagree": 0}, "on_each_pair's_order": {"agree": 6, "disagree": 0}, "mean_difference": -0.0975, "mean_absolute_difference_as_percent_of_the_mean_size": 0.9, "mean_absolute_difference_in_changes_between_members_as_percent_of_their_mean_size": 2.0}, "r²SCAN-D4 against ωB97M-V": {"on_each_member's_sign": {"agree": 4, "disagree": 0}, "on_each_pair's_order": {"agree": 5, "disagree": 0, "too_close_to_tell": 1}, "mean_difference": -0.127, "mean_absolute_difference_as_percent_of_the_mean_size": 1.2, "mean_absolute_difference_in_changes_between_members_as_percent_of_their_mean_size": 10.4}, "B2GP-PLYP-D3(BJ) against ωB97M-V": {"on_each_member's_sign": {"agree": 4, "disagree": 0}, "on_each_pair's_order": {"agree": 5, "disagree": 0, "too_close_to_tell": 1}, "mean_difference": 0.025, "mean_absolute_difference_as_percent_of_the_mean_size": 0.4, "mean_absolute_difference_in_changes_between_members_as_percent_of_their_mean_size": 10.1}, "CCSD(T) against ωB97M-V": {"on_each_member's_sign": {"agree": 4, "disagree": 0}, "on_each_pair's_order": {"agree": 5, "disagree": 0, "too_close_to_tell": 1}, "mean_difference": 0.115, "mean_absolute_difference_as_percent_of_the_mean_size": 1.1, "mean_absolute_difference_in_changes_between_members_as_percent_of_their_mean_size": 10.1}}}, {"quantity": "the threshold at 0 K of dissociative attachment, with the electron on what remains, in eV", "methods_and_checks": ["A threshold is the least energy that an electron has to bring for the parts at rest, with no barrier or resonance calculated, and a negative one means that the step gives out energy. Single points in PySCF, in a triple-zeta basis with diffuse functions (quadruple zeta for CCSD(T)), on ωB97X-D3(BJ) structures, with a shared spin–orbit shift and, unless the value is vertical, zero-point energy. A member may never have been made. Each ion has the lowest form that any start reached. Other isomers weren't searched for, and may lie lower. Thresholds of attachment aren't checked against measurements."], "members": [{"member": "e⁻ + ZrCp(NH2)2 → ZrCp(NH2)⁻ + NH2 (X = Cp)", "note": "The methods disagree on the spin of ZrCp(NH2)⁻: the quartet is lower in PBE0-D3(BJ) and r²SCAN-D4, by up to 0.07 eV. The relaxed ZrCp(NH2)⁻ is taken as the doublet in every method. In the reference determinant of CCSD(T), ZrCp(NH2)⁻ is a mixture of spins (⟨S²⟩ is 0.99, against 0.75 for a pure doublet), which makes CCSD(T) and B2GP-PLYP-D3(BJ) less sure.", "ωB97M-V": 4.01, "PBE0-D3(BJ)": 3.92, "r²SCAN-D4": 3.79, "B2GP-PLYP-D3(BJ)": 4.14, "CCSD(T)": 3.89}, {"member": "e⁻ + ZrCl(NH2)2 → ZrCl(NH2)⁻ + NH2 (X = Cl)", "ωB97M-V": 3.56, "PBE0-D3(BJ)": 3.65, "r²SCAN-D4": 3.7, "B2GP-PLYP-D3(BJ)": 3.62, "CCSD(T)": 3.5}, {"member": "e⁻ + Zr(NH2)3 → Zr(NH2)2⁻ + NH2 (X = NH2, amido)", "note": "In the reference determinant of B2GP-PLYP-D3(BJ), Zr(NH2)2⁻ is a mixture of spins (⟨S²⟩ is 0.95, against 0.75 for a pure doublet), which makes B2GP-PLYP-D3(BJ) less sure.", "ωB97M-V": 4.0, "PBE0-D3(BJ)": 3.99, "r²SCAN-D4": 4.0, "B2GP-PLYP-D3(BJ)": 4.05, "CCSD(T)": 3.9}, {"member": "e⁻ + Zr(NH2)2(NMe2) → Zr(NH2)(NMe2)⁻ + NH2 (X = NMe2, dimethylamido)", "note": "In the reference determinant of B2GP-PLYP-D3(BJ), Zr(NH2)(NMe2)⁻ is a mixture of spins (⟨S²⟩ is 0.98, against 0.75 for a pure doublet), which makes B2GP-PLYP-D3(BJ) less sure.", "ωB97M-V": 4.03, "PBE0-D3(BJ)": 4.01, "r²SCAN-D4": 4.0, "B2GP-PLYP-D3(BJ)": 4.11, "CCSD(T)": 3.95}], "agreement": {"margin": 0.05, "all methods": {"on_each_member's_sign": {"agree": 4, "disagree": 0}, "on_each_pair's_order": {"agree": 3, "disagree": 1, "too_close_to_tell": 2}}, "PBE0-D3(BJ) against ωB97M-V": {"on_each_member's_sign": {"agree": 4, "disagree": 0}, "on_each_pair's_order": {"agree": 3, "disagree": 0, "too_close_to_tell": 3}, "mean_difference": -0.0075, "mean_absolute_difference_as_percent_of_the_mean_size": 1.3, "mean_absolute_difference_in_changes_between_members_as_percent_of_their_mean_size": 38.7}, "r²SCAN-D4 against ωB97M-V": {"on_each_member's_sign": {"agree": 4, "disagree": 0}, "on_each_pair's_order": {"agree": 3, "disagree": 0, "too_close_to_tell": 3}, "mean_difference": -0.0275, "mean_absolute_difference_as_percent_of_the_mean_size": 2.5, "mean_absolute_difference_in_changes_between_members_as_percent_of_their_mean_size": 78.2}, "B2GP-PLYP-D3(BJ) against ωB97M-V": {"on_each_member's_sign": {"agree": 4, "disagree": 0}, "on_each_pair's_order": {"agree": 3, "disagree": 0, "too_close_to_tell": 3}, "mean_difference": 0.08, "mean_absolute_difference_as_percent_of_the_mean_size": 2.1, "mean_absolute_difference_in_changes_between_members_as_percent_of_their_mean_size": 18.3}, "CCSD(T) against ωB97M-V": {"on_each_member's_sign": {"agree": 4, "disagree": 0}, "on_each_pair's_order": {"agree": 3, "disagree": 0, "too_close_to_tell": 3}, "mean_difference": -0.09, "mean_absolute_difference_as_percent_of_the_mean_size": 2.3, "mean_absolute_difference_in_changes_between_members_as_percent_of_their_mean_size": 14.1}}}]}